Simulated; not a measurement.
{"formula": "Ti3MoMn4", "space_group": "P4/mmm", "property": "electric field gradients and quadrupole couplings", "method": {"name": "r²SCAN", "program": "dft", "known_error": "In our tests on 74 crystals, none a known magnet or with a U, 83 quadrupole couplings lay typically 10% from the measured ones, but small ones can be far off, and in four salts with nearly degenerate d orbitals Fe's Mössbauer splittings were mostly 1.6 to 3 times too large."}, "notes": ["The gradients are for atoms at rest. Vzz is the tensor's principal value of largest size. A coupling is the size of eQVzz/h, for the isotope's tabulated quadrupole moment Q (Stone, IAEA, INDC(NDS)-0833, 2021). A site's number counts its element's sites in the structure's order.", "The gradients are those of the magnetic state, whose order, uneven filling of the orbitals or slight distortion can give a site a gradient or an asymmetry that the structure's symmetry forbids. Where it makes a site's atoms differ, the largest is given. An NQR line leaves out the hyperfine field of that order, which would split it.", "The remaining notes are on the crystal's structure and ground state.", "r²SCAN can give a metal moments that are too large, or that the real one lacks, and can choose the wrong order."], "caution": "Some of these results are doubtful; see the notes after them.", "values": {"sites": {"Ti1": {"Vzz_1e21_V_per_m2": 0.33, "asymmetry": 0.0, "isotope": "49Ti", "quadrupole_coupling_size_MHz": 1.98, "highest_NQR_line_MHz": 0.424}, "Ti2": {"Vzz_1e21_V_per_m2": -0.22, "asymmetry": 0.0, "isotope": "49Ti", "quadrupole_coupling_size_MHz": 1.31, "highest_NQR_line_MHz": 0.28}, "Mo": {"Vzz_1e21_V_per_m2": 0.05, "asymmetry": 0.0, "isotope": "95Mo", "quadrupole_coupling_size_MHz": 0.024, "highest_NQR_line_MHz": 0.007}, "Mn1": {"Vzz_1e21_V_per_m2": 0.53, "asymmetry": 0.0, "Vzz_axis": "along c", "isotope": "55Mn", "quadrupole_coupling_size_MHz": 4.2, "highest_NQR_line_MHz": 1.26}, "Mn2": {"Vzz_1e21_V_per_m2": -0.62, "asymmetry": 0.0, "Vzz_axis": "along c", "isotope": "55Mn", "quadrupole_coupling_size_MHz": 4.97, "highest_NQR_line_MHz": 1.49}}}, "structure": {"cell": {"a": 2.978, "c": 11.999}, "sites": [["Ti", "1a", 0, 0, 0], ["Ti", "2g", 0, 0, 0.2531], ["Mo", "1b", 0, 0, 0.5], ["Mn", "2h", 0.5, 0.5, 0.1255], ["Mn", "2h", 0.5, 0.5, 0.3794]], "relaxed_in": "r²SCAN", "starting_structure": "a calculated one from the Alexandria database"}, "ground_state": {"method": "r²SCAN", "program": "dft", "energy_above_hull_meV_per_atom": 71, "magnetic_order": "antiferromagnetic"}, "notes_on_the_results": {"notes": ["At Mn2, a coarser mesh of k-points changes the gradient by 7%.", "By Löwdin's projections, Mn1's d orbitals hold 5.95 electrons, and dxy + dx²−y² − (dxz + dyz)/2 − dz² is +0.01, with z along the axis of Vzz; Mn2's d orbitals hold 5.97 electrons, and dxy + dx²−y² − (dxz + dyz)/2 − dz² is −0.03, with z along the axis of Vzz. These counts move charge from anions to cations, so they compare only between sites with like neighbours, and to about 0.03 electron. A positive imbalance makes Vzz more positive, but uneven p orbitals, which aren't counted, often outweigh it.", "At Ti1, Ti2 and Mo, a coarser mesh of k-points may change the gradient by up to a quarter, or by 0.04 × 10²¹ V/m² where it is small."]}, "run_times": {"this_property": ["r²SCAN single point with electric field gradients, 2 runs (16 atoms, spin-polarised): 41 s (576 k-points) and 48 s (900 k-points) on 16 vCPUs (AMD EPYC).", "r²SCAN single point (16 atoms, 576 k-points, spin-polarised): 52 s on 16 vCPUs (AMD EPYC).", "Together these used 38 vCPU-minutes."]}}